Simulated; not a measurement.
{"formula": "K2FeNpO6", "space_group": "Fm-3m", "property": "relaxed structure and formation energy", "method": {"name": "r²SCAN+U (U = 2.5 eV on Fe and 1 eV on Np)", "program": "dft", "known_error": "On 18 oxides and halides of Np and Pu in our tests, each left out of the fit of its elements' energies, it missed measured formation enthalpies by 0.04 eV per atom on average, but, partly against estimated enthalpies, it put some halides 0.05 to 0.27 too low."}, "notes": ["A learned potential took the relaxation's first steps, and DFT finished it. No distortion of lower symmetry was looked for, except any that an order of spins or orbitals brings, so the crystal may be unstable against one.", "The values with spin–orbit coupling rest on a further run, with no atom moved and the spins started along c. All the others leave it out.", "The hull is built from a list of measured and predicted phases of these elements, in the same method. Most of those were relaxed by a learned potential and then loosely by DFT, which in a few left the potential's cell as it was.", "The energies of the metals with a U, and of O₂, F₂ and Cl₂, each have a shift that is fitted to measured formation enthalpies.", "The formation energy is relative to bcc K, Fe's fitted energy, Np's fitted energy and O₂'s fitted energy.", "Our list of phases has no other structure of this formula, so none was compared.", "Neptunium has no stable isotope, so this crystal is radioactive.", "Its gap is called direct or indirect in the zone of the magnetic cell, which is twice as large as the crystal's primitive cell and folds its bands.", "The formation energy isn't corrected for spin–orbit coupling.", "In our tests on oxides, the gap in r²SCAN with a U missed measured ones by 0.5 eV on average, and was about as often too wide as too narrow.", "With spin–orbit coupling a gap in r²SCAN+U is usually too narrow, so it needn't be nearer the real one than the gap without.", "r²SCAN+U can choose the wrong magnetic order, or give one to a crystal that really has none."], "structure": {"cell": {"a": 8.103}, "sites": [["K", "8c", 0.25, 0.25, 0.25], ["Fe", "4a", 0, 0, 0], ["Np", "4b", 0.5, 0.5, 0.5], ["O", "24e", 0.2507, 0, 0]], "relaxed_in": "r²SCAN+U (U = 2.5 eV on Fe and 1 eV on Np)", "before_relaxation": {"source": "a calculated one from the Alexandria database", "space_group": "Fm-3m", "cell": {"a": 8.194}, "sites": [["K", "8c", 0.25, 0.25, 0.25], ["Fe", "4a", 0, 0, 0], ["Np", "4b", 0.5, 0.5, 0.5], ["O", "24e", 0.2515, 0, 0]]}}, "values": {"formation_energy_eV_per_atom": -2.225, "energy_above_hull_meV_per_atom": 70, "band_gap_eV": 1.11, "gap_is_direct": true, "least_direct_gap_eV": 1.11, "density_g_per_cm3": 5.83, "volume_Å3_per_atom": 13.3, "magnetic_order": "antiferromagnetic", "kind_of_order_is_decided_in_this_method": true, "net_moment_μB_per_formula_unit": 0.0, "band_gap_with_spin_orbit_eV": 0.9, "dimensions_of_bonding": 3, "is_polar": false, "nearest_neighbours_Å": {"Np–O": 2.02, "Fe–O": 2.03, "K–O": 2.86}, "neighbours": {"K": "12 O at 2.86 Å [KO₁₂ cuboctahedron]", "Fe": "6 O at 2.03 Å [FeO₆ octahedron]", "Np": "6 O at 2.02 Å [NpO₆ octahedron]", "O": "1 Np at 2.02 Å, 1 Fe at 2.03 Å and 4 K at 2.86 Å"}, "shortest_distances_of_other_pairs_Å": {"K–Fe": 3.51, "K–Np": 3.51}, "lowest_mixture_of_other_formulas": [{"formula": "K2NpO4", "space_group": "I4/mmm", "share_of_atoms": 0.7, "formation_energy_eV_per_atom": -2.67, "structure_is_from": "the Materials Project"}, {"formula": "Fe2O3", "space_group": "R-3c", "share_of_atoms": 0.25, "formation_energy_eV_per_atom": -1.703, "structure_is_from": "the Materials Project"}, {"formula": "O2", "share_of_atoms": 0.05}], "energy_above_that_mixture_meV_per_atom": 70}, "notes_on_the_results": {"notes": ["Through its 6 O, Fe shares corners with 6 Np. Through its 6 O, Np shares corners with 6 Fe. That count leaves out K.", "Occupations of the d and f shells' natural orbitals, out of 1 for each spin, with U = 2.5 eV on Fe and 1 eV on Np: Fe, majority 0.99 × 3, 0.98 × 2 and minority 0.26, 0.25, 0.10 × 2, 0.09; Np, majority 0.42 × 2, 0.32, 0.23 × 2, 0.22, 0.00 and minority 0.42, 0.32 × 2, 0.24, 0.22 × 2, 0.00."]}, "run_times": {"relaxation_and_ground_state": ["The learned potential PET-OMat, first guess at the structure, which DFT may not use (10 atoms): 7 s on 4 vCPUs (AMD EPYC).", "r²SCAN+U single point, 9 runs: from 6 s (10 atoms, 4×4×4 k-mesh, light settings) to 37 s (10 atoms, 4×4×4 k-mesh, spin-polarised) on 4 vCPUs (Intel Xeon), summing to 2.9 min.", "r²SCAN+U single point (20 atoms, 216 k-points, spin-polarised): 21 s on 16 vCPUs (AMD EPYC).", "r²SCAN+U relaxation (10 atoms, 4×4×4 k-mesh, spin-polarised, 5 steps): 37 s on 4 vCPUs (Intel Xeon).", "r²SCAN+U single point with band energies, 2 runs (20 atoms, 216 k-points, spin-polarised): 20 s (bands at 65 k-points) and 26 s (bands at 64 k-points) on 16 vCPUs (AMD EPYC).", "r²SCAN+U single point with band energies (20 atoms, 36 k-points, bands at 11 k-points, spin-polarised): 61 s on 4 vCPUs (Intel Xeon).", "r²SCAN+U+SOC single point with band energies, 2 runs (20 atoms, 36 k-points): 47 s (bands at 11 k-points) and 3.5 min (with a search for the band edges over many further k-points) on 16 vCPUs (AMD EPYC).", "Together these used 1.8 vCPU-hours."]}}